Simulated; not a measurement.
{"material": "amorphous SiO₂/largely crystalline HfO₂ with an oxide layer of 75% Sc and 25% Bi", "family": "dipole layers between amorphous silica and largely crystalline hafnia", "design": {"dopant": "Bi", "codopant": "Sc", "share": 75}, "added_cations_1e14_per_cm2": {"Bi": 1.81, "Sc": 5.44}, "method": "Learned potentials made this structure. NEP89 quenched the two films, and PET-MAD relaxed them, and then, with every mass set to 25 u, melted the middle of the stack at 5000 K, held it at 3200 K for 4.5 ps, cooled it to 1400 K in 9 ps and then to 100 K, and relaxed it. r²SCAN at 500 eV (PAW, Γ point, dipole correction) then relaxed it for up to 12 steps, towards 0.12 eV/Å. Atoms tagged 0 stayed where the potentials put them, and those tagged 2 moved as one body. The undoped stacks' and crystalline oxides' values were calculated beforehand in the DFT code, with the same PAW files. A threshold shift is the vacuum step of a blank, which is the same stack with a layer of HfO₂, less this stack's.", "check_against_measurements": "This method missed its check: for six elements, differences between mean shifts were 0.32 V off, where 0.25 was allowed and predicting no change gives 0.44. That supports a large change's direction, and not its size. The other quantities are unchecked. No measured shift was compared for Bi. Measured with Sc alone, in other stacks: −0.05 V for a whole film of its oxide, with fixed charge taken out (Adachi et al., ECS Transactions 11(4), 157, 2007).", "limits": "There is no silicon channel, gate metal or fixed charge, and the layer was put at the interface by hand. The potentials have no explicit long-range electrostatics. PET-MAD's energies favour large dipoles more than r²SCAN's do, so it probably exaggerates differences between layers. The slab's free faces can set its gap. The melt's height is fixed by an assumed volume for each oxide, which the added thickness mostly repeats.", "note": "This is one small glass. Its step scatters from glass to glass by 0.6 to 1.2 V, depending on the layer, so only the mean of many is a prediction. A state's shares are as the DFT code divides it among the atoms, and another division would give other shares.", "zero_of_the_shifts": "The blank only adds HfO₂ to HfO₂, which should shift nothing, yet its vacuum step lies 0.26 ± 0.05 V from that of the stack with no layer, for an unknown cause. So the zero of these shifts is unsure by about that much, and those from the blank were mostly more negative than the measured ones.", "threshold_shift_of_all_cells_V": {"mean": -0.292, "standard_error": 0.066, "cells": 126, "mean_from_the_stack_with_no_layer": -0.022}, "r2SCAN": {"vacuum_step_hafnia_less_silica_eV": -2.213, "slab_gap_eV": 3.138, "highest_filled_state_shares": {"O": 0.82, "Si": 0.01, "Hf": 0.02, "Sc": 0.02, "Bi": 0.13}, "lowest_empty_state_shares": {"O": 0.41, "Si": 0.01, "Hf": 0.05, "Sc": 0.06, "Bi": 0.47}, "threshold_shift_V": 0.289, "largest_force_left_eV_per_angstrom": 0.989, "dopants": {"Bi": {"effective_coordination_number": 3.99, "oxygen_bond_angstrom": 2.244, "share_of_its_oxygens_on_Si": 0.22, "share_of_its_oxygens_on_Hf": 0.78}, "Sc": {"effective_coordination_number": 4.62, "oxygen_bond_angstrom": 2.063, "share_of_its_oxygens_on_Si": 0.71, "share_of_its_oxygens_on_Hf": 0.33}}, "Si_O_Si_bridges": 39, "oxygens_on_one_Si": 18, "O_O_bonds": 0}, "structure_from_the_learned_potentials": {"cell_angstrom": [10.5, 10.5, 29.0], "elements": "O O O O O Si O Si O O O O Si O Si O Si O Si O O O O Si O Si Si Si O Si O O O Si O Si Si O Si Si O O Si O O Si O Si O O O O O O O Si Si O O O O Si O O O O O O Si O O Si O O O O Hf O Hf Hf Hf Hf O O O O O O O Hf O O O O O O Hf O Hf Hf O O O O O O Hf O O O O Hf O Hf O O O Hf O Hf O O O O Hf O O O O O Hf Hf Hf O O Hf Hf O O Hf O Hf Hf Hf O O Sc Sc Sc O O Bi Sc O O Sc O O Sc O O Bi O O", "tags": "11101000101010011001111111101001000111111101001000110011101000000100001011211122222121222121112122121111212211212121222222112212221211111211211211111111111111111111", "positions_angstrom": [[4.981, 1.006, 10.755], [2.287, 8.145, 12.275], [5.648, 5.632, 11.699], [7.817, 4.798, 8.04], [4.589, 3.28, 12.088], [1.522, 1.25, 6.289], [5.402, 3.393, 7.783], [4.64, 0.647, 6.42], [4.065, 7.144, 13.915], [2.52, 8.545, 5.469], [4.065, 4.538, 9.838], [1.077, 5.396, 6.77], [4.875, 10.49, 9.484], [9.558, 6.74, 8.001], [8.636, 4.002, 6.884], [9.542, 0.784, 9.161], [1.354, 8.011, 10.955], [3.071, 0.876, 6.175], [10.462, 2.067, 8.643], [1.452, 6.403, 13.982], [2.359, 7.584, 9.77], [9.339, 5.018, 10.165], [10.328, 0.072, 14.802], [10.046, 5.461, 11.556], [0.642, 2.511, 14.128], [8.725, 6.456, 14.142], [2.71, 6.78, 13.076], [1.106, 8.886, 6.187], [4.887, 1.101, 13.448], [4.436, 5.568, 5.788], [0.708, 10.421, 5.726], [0.522, 2.667, 10.017], [4.964, 9.688, 5.787], [10.241, 6.297, 6.582], [1.336, 2.779, 5.684], [7.182, 8.399, 10.363], [4.366, 4.736, 11.418], [5.76, 1.505, 15.992], [4.23, 1.684, 12.068], [9.76, 10.309, 10.431], [3.079, 5.494, 12.124], [0.318, 6.824, 11.187], [2.011, 4.146, 6.316], [8.542, 9.282, 10.409], [1.316, 8.785, 7.813], [4.153, 4.334, 8.268], [9.654, 2.211, 16.278], [5.995, 3.208, 6.259], [0.04, 7.7, 5.804], [4.352, 5.691, 7.409], [0.627, 9.395, 10.514], [0.406, 4.299, 12.285], [7.597, 3.036, 6.153], [9.241, 5.176, 5.915], [3.303, 10.01, 9.534], [0.392, 1.526, 15.382], [5.78, 0.498, 14.682], [9.753, 3.099, 7.625], [7.581, 6.979, 9.627], [5.626, 4.54, 5.394], [3.855, 8.33, 7.708], [4.02, 8.399, 6.078], [4.667, 7.1, 5.342], [5.421, 1.825, 5.655], [1.115, 1.322, 7.834], [5.981, 9.276, 9.64], [2.792, 3.655, 7.669], [5.012, 0.698, 8.005], [2.661, 8.774, 8.73], [3.067, 4.83, 5.274], [2.627, 1.562, 12.028], [8.626, 5.834, 8.97], [9.507, 5.36, 15.164], [3.986, 2.798, 17.778], [2.211, 1.964, 23.724], [3.904, 5.373, 18.067], [4.073, 9.419, 19.602], [9.207, 8.172, 19.975], [7.46, 8.362, 23.297], [2.209, 5.776, 22.202], [0.46, 8.363, 23.3], [0.461, 3.111, 23.3], [7.461, 6.889, 21.909], [0.395, 7.524, 18.169], [0.46, 9.613, 21.715], [9.258, 8.019, 14.259], [0.461, 1.64, 21.91], [5.711, 7.217, 23.724], [0.461, 4.363, 21.717], [5.826, 6.738, 18.302], [9.208, 9.656, 23.671], [4.145, 7.989, 18.052], [2.282, 8.246, 19.738], [2.042, 5.492, 19.88], [9.209, 1.964, 23.723], [0.516, 2.251, 18.455], [3.961, 8.362, 23.301], [7.459, 1.639, 21.909], [5.794, 1.424, 18.015], [5.71, 5.775, 22.202], [5.749, 5.458, 19.988], [2.362, 2.956, 19.783], [5.722, 2.895, 19.591], [7.624, 2.749, 17.845], [2.21, 7.215, 23.726], [10.22, 4.854, 17.902], [5.709, 0.526, 22.199], [9.21, 7.215, 23.725], [5.738, 0.24, 20.026], [2.264, 7.835, 16.384], [3.958, 4.361, 21.718], [0.431, 9.262, 19.619], [7.46, 9.612, 21.714], [2.386, 6.886, 18.29], [3.958, 9.612, 21.716], [7.56, 7.841, 18.074], [2.208, 9.657, 23.674], [2.209, 0.526, 22.2], [0.46, 6.89, 21.911], [9.21, 0.527, 22.198], [5.71, 1.966, 23.724], [5.709, 4.407, 23.676], [9.251, 0.208, 20.059], [9.164, 5.428, 20.15], [7.46, 3.111, 23.3], [3.96, 1.639, 21.911], [7.554, 5.295, 17.985], [3.96, 6.888, 21.913], [7.458, 4.362, 21.717], [2.207, 4.406, 23.677], [7.438, 3.989, 19.621], [9.21, 5.776, 22.201], [7.457, 9.336, 19.618], [7.456, 0.168, 18.073], [9.125, 2.88, 19.872], [2.384, 1.506, 18.194], [4.002, 4.053, 19.603], [9.21, 4.405, 23.673], [2.143, 0.23, 19.886], [9.19, 1.374, 18.339], [5.71, 9.657, 23.673], [0.458, 3.912, 19.632], [9.134, 6.643, 18.607], [3.96, 3.111, 23.301], [7.171, 6.363, 14.454], [10.474, 10.146, 17.845], [0.874, 4.594, 14.387], [8.833, 9.946, 13.426], [5.96, 6.96, 13.037], [4.072, 0.23, 18.054], [1.703, 1.222, 16.298], [4.275, 4.317, 16.076], [8.843, 4.076, 16.669], [5.316, 6.483, 16.357], [5.177, 9.573, 15.163], [0.808, 2.246, 11.912], [2.288, 4.436, 15.79], [8.923, 5.907, 12.633], [4.216, 8.046, 15.788], [5.767, 8.202, 19.846], [7.311, 0.269, 14.146], [0.296, 8.722, 16.026], [6.853, 8.308, 11.953], [9.778, 0.59, 11.89]]}, "structure_after_r2SCAN": {"cell_angstrom": [10.5, 10.5, 29.0], "elements": "O O O O O Si O Si O O O O Si O Si O Si O Si O O O O Si O Si Si Si O Si O O O Si O Si Si O Si Si O O Si O O Si O Si O O O O O O O Si Si O O O O Si O O O O O O Si O O Si O O O O Hf O Hf Hf Hf Hf O O O O O O O Hf O O O O O O Hf O Hf Hf O O O O O O Hf O O O O Hf O Hf O O O Hf O Hf O O O O Hf O O O O O Hf Hf Hf O O Hf Hf O O Hf O Hf Hf Hf O O Sc Sc Sc O O Bi Sc O O Sc O O Sc O O Bi O O", "tags": "11101000101010011001111111101001000111111101001000110011101000000100001011211122222121222121112122121111212211212121222222112212221211111211211211111111111111111111", "positions_angstrom": [[4.946, 1.11, 10.668], [2.114, 8.041, 12.286], [5.237, 5.934, 11.757], [7.817, 4.798, 8.04], [4.542, 3.339, 12.111], [1.522, 1.25, 6.289], [5.402, 3.393, 7.783], [4.64, 0.647, 6.42], [3.714, 6.855, 13.954], [2.52, 8.545, 5.469], [4.021, 4.526, 9.838], [1.077, 5.396, 6.77], [4.858, 10.517, 9.474], [9.558, 6.74, 8.001], [8.636, 4.002, 6.884], [9.521, 0.762, 9.089], [1.249, 7.951, 10.91], [3.071, 0.876, 6.175], [10.462, 2.067, 8.643], [1.074, 6.313, 13.902], [2.326, 7.577, 9.773], [9.329, 4.941, 10.098], [10.181, -0.239, 14.375], [9.92, 5.394, 11.526], [0.476, 2.414, 14.134], [8.38, 6.256, 13.963], [2.403, 6.62, 13.045], [1.106, 8.886, 6.187], [4.759, 0.971, 13.281], [4.436, 5.568, 5.788], [0.708, 10.421, 5.726], [0.487, 2.661, 10.018], [4.964, 9.688, 5.787], [10.241, 6.297, 6.582], [1.336, 2.779, 5.684], [7.157, 8.399, 10.376], [4.183, 4.785, 11.428], [5.534, 0.851, 15.788], [4.164, 1.736, 11.977], [9.759, 10.346, 10.386], [2.752, 5.333, 12.088], [0.183, 6.781, 11.169], [2.011, 4.146, 6.316], [8.494, 9.35, 10.572], [1.316, 8.785, 7.813], [4.153, 4.334, 8.268], [9.341, 1.645, 16.019], [5.995, 3.208, 6.259], [0.04, 7.7, 5.804], [4.352, 5.691, 7.409], [0.556, 9.343, 10.458], [0.22, 4.242, 12.334], [7.597, 3.036, 6.153], [9.241, 5.176, 5.915], [3.303, 9.996, 9.555], [0.156, 1.156, 15.117], [5.645, 0.117, 14.339], [9.753, 3.099, 7.625], [7.612, 7.008, 9.646], [5.626, 4.54, 5.394], [3.855, 8.33, 7.708], [4.02, 8.399, 6.078], [4.667, 7.1, 5.342], [5.421, 1.825, 5.655], [1.115, 1.322, 7.834], [5.968, 9.298, 9.681], [2.792, 3.655, 7.669], [5.012, 0.698, 8.005], [2.661, 8.774, 8.73], [3.067, 4.83, 5.274], [2.566, 1.642, 11.954], [8.626, 5.834, 8.97], [9.119, 5.121, 14.997], [3.703, 2.189, 17.494], [1.929, 1.302, 23.374], [3.812, 4.786, 17.833], [3.738, 8.767, 19.264], [8.958, 7.515, 19.578], [7.179, 7.699, 22.947], [1.927, 5.113, 21.852], [0.179, 7.7, 22.949], [0.179, 2.449, 22.949], [7.179, 6.226, 21.559], [0.098, 6.869, 17.662], [0.178, 8.951, 21.364], [8.945, 7.8, 14.078], [0.179, 0.978, 21.559], [5.43, 6.554, 23.373], [0.179, 3.701, 21.366], [5.555, 6.12, 18.068], [8.927, 8.993, 23.32], [3.884, 7.342, 17.787], [1.951, 7.562, 19.303], [1.727, 4.837, 19.425], [8.928, 1.302, 23.373], [0.26, 1.631, 18.159], [3.679, 7.699, 22.95], [7.178, 0.977, 21.559], [5.5, 0.814, 17.744], [5.428, 5.113, 21.851], [5.513, 4.822, 19.708], [2.088, 2.303, 19.51], [5.463, 2.262, 19.327], [7.324, 2.154, 17.534], [1.928, 6.553, 23.375], [9.844, 4.156, 17.511], [5.428, -0.136, 21.848], [8.928, 6.552, 23.374], [5.423, -0.4, 19.672], [2.104, 7.638, 16.167], [3.676, 3.699, 21.368], [0.167, 8.6, 19.246], [7.178, 8.95, 21.363], [2.079, 6.214, 17.757], [3.677, 8.949, 21.366], [7.268, 7.243, 17.725], [1.926, 8.994, 23.323], [1.928, -0.136, 21.85], [0.179, 6.227, 21.56], [8.929, -0.136, 21.848], [5.428, 1.303, 23.374], [5.428, 3.745, 23.325], [8.968, -0.445, 19.724], [8.882, 4.818, 19.768], [7.178, 2.449, 22.949], [3.679, 0.977, 21.56], [7.214, 4.691, 17.622], [3.678, 6.226, 21.563], [7.176, 3.7, 21.366], [1.926, 3.744, 23.326], [7.173, 3.376, 19.282], [8.929, 5.114, 21.85], [7.201, 8.706, 19.269], [7.187, -0.429, 17.774], [8.841, 2.247, 19.563], [2.136, 0.896, 17.9], [3.734, 3.38, 19.277], [8.928, 3.742, 23.322], [1.904, -0.432, 19.569], [8.917, 0.788, 18.03], [5.429, 8.995, 23.322], [0.183, 3.3, 19.276], [8.857, 6.022, 18.184], [3.679, 2.449, 22.95], [6.833, 6.22, 14.267], [10.225, 9.588, 17.527], [0.539, 4.502, 14.431], [8.533, 9.615, 12.956], [5.643, 7.244, 13.132], [3.791, -0.464, 17.661], [1.467, 0.769, 15.998], [3.892, 4.143, 15.757], [8.433, 3.482, 16.306], [4.974, 6.027, 16.057], [5.099, 9.07, 14.493], [0.71, 2.226, 11.901], [1.884, 4.806, 16.081], [8.663, 5.757, 12.462], [4.011, 7.854, 15.71], [5.503, 7.573, 19.549], [7.188, 0.079, 13.842], [0.144, 8.416, 15.575], [6.894, 8.323, 11.986], [9.77, 0.63, 11.809]]}, "run_times": ["melt and quench of 2 cells with the learned potential PET-MAD, 64 runs (164 atoms): 3,296 to 5,388 s each on 4 vCPUs (AMD EPYC).", "r²SCAN relaxation, 126 runs (164 atoms): 92 to 1,962 s each on 16 vCPUs (AMD EPYC, Intel Xeon).", "HSE06 single point, 4 runs (164 atoms): 405 to 858 s each on 16 vCPUs (AMD EPYC, Intel Xeon)."]}